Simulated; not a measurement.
{"material": "amorphous Zr₀.₆La₀.₄O₁.₈ on Si", "family": "amorphous insulators on silicon, germanium and other cubic channels", "design": {"channel": "Si", "host": "Zr", "guest": "La", "share": 0.4, "nitrogen": 0}, "what": "one periodic stack of amorphous Zr₀.₆La₀.₄O₁.₈ and Si(001), with two interfaces", "formula": "La16Zr24O88Si88", "method": "A stack is periodic, with two abrupt interfaces on Si(001), and has no native oxide, interlayer, hydrogen or fixed charge. The insulator has just enough extra anions to take the electrons of the faces' cut bonds. The insulator was melted and quenched between the faces by the learned potential PET-MAD, with every mass set to 25 u, under restraints that keep the channel whole, its back bonds free of anions, the anions apart and the film unpolarised. Then r²SCAN relaxed it for up to about eight steps at one k-point, with the channel's inner planes held, and lined up the two sides by the potentials at their atoms. The insulator's edges are medians over 6 cells of the glass alone, which PET-MAD quenched and r²SCAN relaxed. They are from PBE0 with 1/ε∞ of exact exchange, in one snapshot of PET-MAD's zero-point and 300 K vibrations. The channel's edges are HSE06's at r²SCAN's lattice, with the valence edge raised as spin–orbit coupling raises r²SCAN's. The code is our DFT code, but for the channel's lattice and spin–orbit shift and the glass's ε∞, which are VASP's.", "check_against_measurements": {"summary": "This method failed its check, against internal photoemission from one group on 12 channels and photoemission from seven groups on silicon. Between channels, a change in the insulator's conduction edge over the channel's valence edge was 0.68 eV off (root mean square), where 0.5 was allowed and predicting no change gives 0.70. A change of insulator was 0.69 eV off for electrons, against 0.64, and 0.87 for holes, against 0.92. Without silica, both were about twice as far off as predicting no change. Against internal photoemission, the conduction edges of insulators other than silica lay 0.5 eV too low on silicon, on average, and 0.5 eV too high on germanium. Barriers for holes were 0.7 eV too high on average, and Al₂O₃'s and HfO₂'s on silicon 0.9 to 2.3 eV too high. Nine of the alloy channels weren't compared, SiGe among them. The channel's gap, which the barrier for electrons subtracts, is unchecked, as are the density, the permittivity and the bonds.", "properties": {}}, "caveats": ["The potential feels no long-range field, and it sets where the ions near the interface end up, and so the interface's dipole. Melting eight pairs again in r²SCAN moved their mean barriers by up to 0.7 eV, and the standard errors leave that out.", "A stack has a gap if r²SCAN gives it over 0.3 eV at its one k-point. The others are averaged in, and the mean is unsound if they are the majority.", "By our own rule, a cell is partly crystallised if its cations' strongest Bragg peak is over half a perfect crystal's. Glassy ones have 0.15 to 0.4 of it, and some lie between.", "The hybrid's gaps of these glasses can miss those of real films by about 2 eV either way. Silica's is 9.9 eV against a measured 8.9 (Afanas'ev and Stesmans, 2000)."], "why_null": "On silicon, melts by this potential put the conduction edges of Al₂O₃, AlN and ZrO₂ 0.9 to 1.7 eV below those from internal photoemission, so such melts' barriers are left null where the cations are mostly Al or mostly Zr.", "against_photoemission": "This very pair wasn't compared. In the check's ZrO₂ on Si, the insulator's conduction edge over the channel's valence edge is 0.57 eV below the median of 3 series of measurements (whose values span 1.0 eV), and the barrier for holes is 0.30 eV above the median of 3 series of measurements (whose values span 0.6 eV). This design may miss by another amount.", "this_stack": {"electron_barrier_ev": null, "hole_barrier_ev": null, "r2scan_gap_at_one_k_point_ev": 1.218}, "mean_of_all_stacks": {"electron_barrier_ev": null, "hole_barrier_ev": null, "percent_with_a_gap": 100.0}, "partly_crystallised": false, "strongest_bragg_peak_of_the_cations": 0.45, "mean_atom_of_the_channel_faces": {"bonds_to_insulator_anions": 2.062, "bonds_to_insulator_cations": 0.0, "bonds_along_the_face": 0.0, "share_with_under_four_bonds": 0.0}, "largest_force_left_ev_angstrom": 0.065, "quench_ps": 14.1, "structure_from_learned_potential": {"lattice_angstrom": [[10.88, 0.0, 0.0], [0.0, 10.88, 0.0], [0.0, 0.0, 30.971]], "sites_fractional": [["Si", 0.0241, 0.0266, 0.4404], ["Si", 0.2217, 0.2424, 0.4302], ["Si", 0.0221, 0.5316, 0.4374], ["Si", 0.2531, 0.7484, 0.4379], ["Si", 0.4626, 0.9773, 0.4394], ["Si", 0.7437, 0.2418, 0.443], ["Si", 0.5326, 0.5108, 0.4428], ["Si", 0.7209, 0.735, 0.4449], ["Si", 0.1074, 0.3795, 0.3911], ["Si", 0.3767, 0.1312, 0.3931], ["Si", 0.1229, 0.875, 0.3965], ["Si", 0.3821, 0.6177, 0.3979], ["Si", 0.6422, 0.3805, 0.396], ["Si", 0.87, 0.1212, 0.3975], ["Si", 0.6188, 0.8757, 0.399], ["Si", 0.8693, 0.6363, 0.3988], ["Si", 0.9904, 0.2444, 0.3505], ["Si", 0.2488, 0.9998, 0.3515], ["Si", 0.9971, 0.7531, 0.3525], ["Si", 0.2514, 0.4991, 0.3519], ["Si", 0.5071, 0.2573, 0.3521], ["Si", 0.7473, 0.996, 0.3532], ["Si", 0.5004, 0.7483, 0.3527], ["Si", 0.7566, 0.5074, 0.3515], ["Si", 0.125, 0.125, 0.3074], ["Si", 0.375, 0.375, 0.3074], ["Si", 0.125, 0.625, 0.3074], ["Si", 0.375, 0.875, 0.3074], ["Si", 0.625, 0.125, 0.3074], ["Si", 0.875, 0.375, 0.3074], ["Si", 0.625, 0.625, 0.3074], ["Si", 0.875, 0.875, 0.3074], ["Si", 0.0, 0.0, 0.2635], ["Si", 0.25, 0.25, 0.2635], ["Si", 0.0, 0.5, 0.2635], ["Si", 0.25, 0.75, 0.2635], ["Si", 0.5, 0.0, 0.2635], ["Si", 0.75, 0.25, 0.2635], ["Si", 0.5, 0.5, 0.2635], ["Si", 0.75, 0.75, 0.2635], ["Si", 0.125, 0.375, 0.2195], ["Si", 0.375, 0.125, 0.2195], ["Si", 0.125, 0.875, 0.2195], ["Si", 0.375, 0.625, 0.2195], ["Si", 0.625, 0.375, 0.2195], ["Si", 0.875, 0.125, 0.2195], ["Si", 0.625, 0.875, 0.2195], ["Si", 0.875, 0.625, 0.2195], ["Si", 0.0, 0.25, 0.1756], ["Si", 0.25, 0.0, 0.1756], ["Si", 0.0, 0.75, 0.1756], ["Si", 0.25, 0.5, 0.1756], ["Si", 0.5, 0.25, 0.1756], ["Si", 0.75, 0.0, 0.1756], ["Si", 0.5, 0.75, 0.1756], ["Si", 0.75, 0.5, 0.1756], ["Si", 0.125, 0.125, 0.1317], ["Si", 0.375, 0.375, 0.1317], ["Si", 0.125, 0.625, 0.1317], ["Si", 0.375, 0.875, 0.1317], ["Si", 0.625, 0.125, 0.1317], ["Si", 0.875, 0.375, 0.1317], ["Si", 0.625, 0.625, 0.1317], ["Si", 0.875, 0.875, 0.1317], ["Si", 0.9993, 0.0021, 0.0883], ["Si", 0.2556, 0.2467, 0.0874], ["Si", 0.0053, 0.4955, 0.087], ["Si", 0.2524, 0.7471, 0.0861], ["Si", 0.5019, 0.9992, 0.0857], ["Si", 0.7517, 0.2461, 0.0871], ["Si", 0.4953, 0.5023, 0.0872], ["Si", 0.7517, 0.7469, 0.0887], ["Si", 0.1352, 0.3726, 0.0425], ["Si", 0.3787, 0.1249, 0.0406], ["Si", 0.1247, 0.8768, 0.0459], ["Si", 0.3727, 0.6232, 0.0382], ["Si", 0.6183, 0.3685, 0.0465], ["Si", 0.8773, 0.1227, 0.041], ["Si", 0.6309, 0.8706, 0.0432], ["Si", 0.8767, 0.6199, 0.0454], ["Si", 0.0314, 0.2279, 0.0003], ["Si", 0.2308, 0.0145, 0.0005], ["Si", 0.9831, 0.7661, 0.0046], ["Si", 0.2708, 0.4727, 0.9925], ["Si", 0.4857, 0.27, 0.9959], ["Si", 0.777, 0.9684, 0.9981], ["Si", 0.5302, 0.7258, 0.9986], ["Si", 0.7334, 0.5041, 0.0054], ["O", 0.7502, 0.8398, 0.7757], ["Zr", 0.9724, 0.9095, 0.8547], ["O", 0.9379, 0.1771, 0.6309], ["Zr", 0.0914, 0.7031, 0.6011], ["Zr", 0.3741, 0.9562, 0.8187], ["La", 0.4293, 0.2886, 0.8629], ["La", 0.7368, 0.6143, 0.6417], ["O", 0.3657, 0.2392, 0.7934], ["O", 0.072, 0.6308, 0.7552], ["O", 0.7009, 0.012, 0.5497], ["Zr", 0.1453, 0.6697, 0.9117], ["O", 0.023, 0.0723, 0.8801], ["O", 0.9515, 0.983, 0.7953], ["O", 0.1749, 0.3132, 0.6186], ["O", 0.4075, 0.5353, 0.5716], ["La", 0.5545, 0.8421, 0.7348], ["La", 0.2261, 0.9526, 0.5154], ["Zr", 0.5026, 0.2944, 0.6587], ["O", 0.5922, 0.3243, 0.7962], ["O", 0.2779, 0.9629, 0.9544], ["O", 0.3372, 0.1603, 0.5358], ["O", 0.1635, 0.3984, 0.8417], ["O", 0.406, 0.0153, 0.7554], ["Zr", 0.015, 0.9943, 0.635], ["O", 0.9129, 0.9464, 0.5836], ["O", 0.0321, 0.402, 0.7749], ["O", 0.1991, 0.9954, 0.8314], ["O", 0.4307, 0.813, 0.8564], ["O", 0.287, 0.3204, 0.4697], ["O", 0.2562, 0.7387, 0.4925], ["Zr", 0.7891, 0.8371, 0.5532], ["O", 0.6774, 0.7388, 0.8747], ["O", 0.0575, 0.698, 0.9666], ["La", 0.7732, 0.2337, 0.9323], ["La", 0.5761, 0.5008, 0.7421], ["O", 0.997, 0.987, 0.4902], ["O", 0.1249, 0.1166, 0.9848], ["O", 0.4028, 0.2981, 0.6027], ["O", 0.0037, 0.4996, 0.4891], ["O", 0.4902, 0.4417, 0.4892], ["O", 0.3822, 0.3749, 0.9816], ["Zr", 0.9432, 0.4964, 0.7259], ["Zr", 0.5592, 0.0981, 0.5737], ["O", 0.2543, 0.647, 0.64], ["La", 0.2579, 0.6959, 0.7189], ["O", 0.7264, 0.5199, 0.5509], ["O", 0.5665, 0.0416, 0.817], ["O", 0.2173, 0.6498, 0.8444], ["Zr", 0.7548, 0.6812, 0.8208], ["Zr", 0.2871, 0.469, 0.6194], ["La", 0.9094, 0.1427, 0.5412], ["O", 0.8566, 0.6479, 0.7032], ["O", 0.7213, 0.0209, 0.9533], ["O", 0.6593, 0.3095, 0.8771], ["O", 0.1946, 0.0524, 0.6499], ["O", 0.1374, 0.13, 0.4512], ["O", 0.6066, 0.1905, 0.4547], ["O", 0.1598, 0.885, 0.7301], ["O", 0.623, 0.6242, 0.4573], ["Zr", 0.0803, 0.3644, 0.8993], ["Zr", 0.994, 0.3611, 0.6333], ["O", 0.1467, 0.6153, 0.44], ["O", 0.3812, 0.4383, 0.6767], ["Zr", 0.4021, 0.6487, 0.8227], ["O", 0.028, 0.5531, 0.8866], ["O", 0.4108, 0.0063, 0.5955], ["O", 0.2133, 0.5048, 0.9442], ["Zr", 0.261, 0.0263, 0.712], ["O", 0.7659, 0.7913, 0.4905], ["La", 0.2457, 0.3521, 0.7367], ["Zr", 0.7629, 0.3567, 0.8245], ["Zr", 0.7511, 0.0198, 0.7995], ["La", 0.5796, 0.9196, 0.9009], ["O", 0.9376, 0.7056, 0.5579], ["O", 0.7667, 0.5242, 0.8555], ["O", 0.4569, 0.5131, 0.8645], ["O", 0.9268, 0.3132, 0.8659], ["O", 0.9435, 0.7234, 0.8253], ["O", 0.6087, 0.4321, 0.6251], ["Zr", 0.2628, 0.1549, 0.5974], ["Zr", 0.2075, 0.0423, 0.8989], ["O", 0.9879, 0.2919, 0.9551], ["O", 0.5809, 0.6579, 0.7921], ["O", 0.1513, 0.5341, 0.5716], ["O", 0.212, 0.8216, 0.5771], ["O", 0.554, 0.2309, 0.9522], ["O", 0.5083, 0.7653, 0.9489], ["La", 0.6231, 0.5569, 0.91], ["O", 0.9493, 0.344, 0.5671], ["O", 0.6099, 0.2947, 0.7125], ["O", 0.4652, 0.0267, 0.4899], ["O", 0.5731, 0.6673, 0.6907], ["O", 0.8248, 0.1957, 0.7921], ["O", 0.3909, 0.0574, 0.8777], ["O", 0.1107, 0.8446, 0.8954], ["O", 0.6323, 0.6122, 0.9903], ["La", 0.9533, 0.8262, 0.735], ["O", 0.8262, 0.2653, 0.4852], ["O", 0.1544, 0.1576, 0.74], ["O", 0.2146, 0.2296, 0.8997], ["O", 0.3921, 0.1926, 0.7002], ["O", 0.3728, 0.7909, 0.7762], ["O", 0.8625, 0.3754, 0.6831], ["O", 0.6681, 0.7728, 0.5949], ["La", 0.7868, 0.1681, 0.689], ["O", 0.881, 0.8639, 0.9849], ["Zr", 0.4495, 0.2254, 0.4876], ["Zr", 0.9111, 0.5134, 0.5473], ["La", 0.4085, 0.797, 0.6163], ["O", 0.1172, 0.0833, 0.5684], ["O", 0.357, 0.538, 0.7676], ["La", 0.2535, 0.5284, 0.5054], ["O", 0.0369, 0.8062, 0.6502], ["O", 0.6189, 0.1575, 0.6311], ["O", 0.3487, 0.8805, 0.4425], ["O", 0.5734, 0.2592, 0.5398], ["O", 0.6585, 0.0531, 0.738], ["O", 0.0963, 0.4508, 0.6845], ["O", 0.9351, 0.5371, 0.6153], ["La", 0.0497, 0.1843, 0.8086], ["Zr", 0.5163, 0.177, 0.7595], ["O", 0.7629, 0.4413, 0.9588], ["Zr", 0.0747, 0.5551, 0.8187], ["Zr", 0.5657, 0.4362, 0.5619], ["O", 0.7916, 0.9575, 0.8606], ["O", 0.7896, 0.4963, 0.773], ["O", 0.3788, 0.8653, 0.6826], ["O", 0.9075, 0.9917, 0.6876]]}, "structure_after_r2scan": {"lattice_angstrom": [[10.88, 0.0, 0.0], [0.0, 10.88, 0.0], [0.0, 0.0, 30.971]], "sites_fractional": [["Si", 0.0248, 0.0237, 0.4388], ["Si", 0.2206, 0.2403, 0.4296], ["Si", 0.0228, 0.5293, 0.4365], ["Si", 0.2552, 0.7461, 0.4376], ["Si", 0.4651, 0.9762, 0.4403], ["Si", 0.7428, 0.2434, 0.4423], ["Si", 0.5302, 0.5103, 0.4424], ["Si", 0.7198, 0.7316, 0.4434], ["Si", 0.1081, 0.3781, 0.3904], ["Si", 0.3774, 0.1293, 0.3936], ["Si", 0.1247, 0.8737, 0.3962], ["Si", 0.3819, 0.6167, 0.3973], ["Si", 0.641, 0.3813, 0.3958], ["Si", 0.869, 0.1203, 0.3977], ["Si", 0.6183, 0.8747, 0.3988], ["Si", 0.8695, 0.6344, 0.3984], ["Si", 0.9897, 0.2432, 0.3503], ["Si", 0.2493, 0.9992, 0.3513], ["Si", 0.9976, 0.7523, 0.3522], ["Si", 0.2512, 0.4989, 0.3514], ["Si", 0.5071, 0.2565, 0.3521], ["Si", 0.7469, 0.9955, 0.3529], ["Si", 0.5003, 0.7477, 0.3523], ["Si", 0.7556, 0.507, 0.351], ["Si", 0.125, 0.125, 0.3074], ["Si", 0.375, 0.375, 0.3074], ["Si", 0.125, 0.625, 0.3074], ["Si", 0.375, 0.875, 0.3074], ["Si", 0.625, 0.125, 0.3074], ["Si", 0.875, 0.375, 0.3074], ["Si", 0.625, 0.625, 0.3074], ["Si", 0.875, 0.875, 0.3074], ["Si", 0.0, 0.0, 0.2635], ["Si", 0.25, 0.25, 0.2635], ["Si", 0.0, 0.5, 0.2635], ["Si", 0.25, 0.75, 0.2635], ["Si", 0.5, 0.0, 0.2635], ["Si", 0.75, 0.25, 0.2635], ["Si", 0.5, 0.5, 0.2635], ["Si", 0.75, 0.75, 0.2635], ["Si", 0.125, 0.375, 0.2195], ["Si", 0.375, 0.125, 0.2195], ["Si", 0.125, 0.875, 0.2195], ["Si", 0.375, 0.625, 0.2195], ["Si", 0.625, 0.375, 0.2195], ["Si", 0.875, 0.125, 0.2195], ["Si", 0.625, 0.875, 0.2195], ["Si", 0.875, 0.625, 0.2195], ["Si", 0.0, 0.25, 0.1756], ["Si", 0.25, 0.0, 0.1756], ["Si", 0.0, 0.75, 0.1756], ["Si", 0.25, 0.5, 0.1756], ["Si", 0.5, 0.25, 0.1756], ["Si", 0.75, 0.0, 0.1756], ["Si", 0.5, 0.75, 0.1756], ["Si", 0.75, 0.5, 0.1756], ["Si", 0.125, 0.125, 0.1317], ["Si", 0.375, 0.375, 0.1317], ["Si", 0.125, 0.625, 0.1317], ["Si", 0.375, 0.875, 0.1317], ["Si", 0.625, 0.125, 0.1317], ["Si", 0.875, 0.375, 0.1317], ["Si", 0.625, 0.625, 0.1317], ["Si", 0.875, 0.875, 0.1317], ["Si", 0.9995, 0.0003, 0.0875], ["Si", 0.2527, 0.2502, 0.0866], ["Si", 0.0039, 0.4974, 0.0869], ["Si", 0.2498, 0.7504, 0.0871], ["Si", 0.4999, 0.0017, 0.0861], ["Si", 0.7514, 0.2462, 0.0876], ["Si", 0.4978, 0.5022, 0.0887], ["Si", 0.7509, 0.7475, 0.0886], ["Si", 0.1329, 0.3796, 0.0409], ["Si", 0.3768, 0.1266, 0.0403], ["Si", 0.1222, 0.8728, 0.0437], ["Si", 0.379, 0.6311, 0.0427], ["Si", 0.6186, 0.3682, 0.0473], ["Si", 0.8758, 0.1249, 0.0413], ["Si", 0.6298, 0.875, 0.0443], ["Si", 0.8749, 0.6201, 0.0449], ["Si", 0.0285, 0.2303, 0.0001], ["Si", 0.2283, 0.0156, 0.0007], ["Si", 0.9756, 0.7649, 0.0019], ["Si", 0.2804, 0.4896, 0.9975], ["Si", 0.4821, 0.2758, 0.997], ["Si", 0.7724, 0.9721, 0.9989], ["Si", 0.5318, 0.7303, 0.0], ["Si", 0.7303, 0.5042, 0.0057], ["O", 0.7514, 0.817, 0.775], ["Zr", 0.9701, 0.8917, 0.8551], ["O", 0.9341, 0.1595, 0.6278], ["Zr", 0.0826, 0.6873, 0.6004], ["Zr", 0.3774, 0.9345, 0.816], ["La", 0.4266, 0.271, 0.8596], ["La", 0.7328, 0.6012, 0.6388], ["O", 0.3674, 0.2207, 0.7895], ["O", 0.0678, 0.6141, 0.7548], ["O", 0.7045, 0.0014, 0.5473], ["Zr", 0.1401, 0.6556, 0.9114], ["O", 0.0288, 0.0578, 0.8761], ["O", 0.9515, 0.9559, 0.7946], ["O", 0.1713, 0.2959, 0.6184], ["O", 0.4035, 0.5336, 0.5731], ["La", 0.5557, 0.8224, 0.734], ["La", 0.2191, 0.9419, 0.5146], ["Zr", 0.4986, 0.2795, 0.655], ["O", 0.5909, 0.3061, 0.7911], ["O", 0.2734, 0.9621, 0.9547], ["O", 0.3356, 0.1519, 0.534], ["O", 0.1636, 0.3704, 0.8381], ["O", 0.4067, 0.9962, 0.7524], ["Zr", 0.014, 0.9795, 0.6328], ["O", 0.9132, 0.9295, 0.5817], ["O", 0.0386, 0.3806, 0.7705], ["O", 0.2069, 0.9875, 0.8268], ["O", 0.4298, 0.7903, 0.8549], ["O", 0.2841, 0.3172, 0.4698], ["O", 0.2596, 0.7324, 0.4921], ["Zr", 0.7848, 0.8239, 0.5521], ["O", 0.6794, 0.7239, 0.8736], ["O", 0.029, 0.6962, 0.9597], ["La", 0.7599, 0.2317, 0.9329], ["La", 0.5786, 0.4839, 0.7398], ["O", 0.999, 0.9809, 0.4886], ["O", 0.1232, 0.1189, 0.9873], ["O", 0.396, 0.2978, 0.5994], ["O", 0.0024, 0.4937, 0.4879], ["O", 0.4854, 0.4405, 0.4887], ["O", 0.383, 0.3854, 0.9842], ["Zr", 0.9442, 0.4784, 0.7243], ["Zr", 0.5519, 0.0785, 0.5662], ["O", 0.2477, 0.635, 0.6392], ["La", 0.2563, 0.6767, 0.7171], ["O", 0.7191, 0.5067, 0.5506], ["O", 0.5672, 0.0097, 0.8143], ["O", 0.2145, 0.6279, 0.8422], ["Zr", 0.7551, 0.6519, 0.821], ["Zr", 0.2795, 0.4557, 0.6194], ["La", 0.9043, 0.13, 0.5394], ["O", 0.8524, 0.6272, 0.7013], ["O", 0.7126, 0.0222, 0.954], ["O", 0.6568, 0.252, 0.8706], ["O", 0.1953, 0.0338, 0.6466], ["O", 0.1352, 0.1289, 0.4504], ["O", 0.6032, 0.1933, 0.4523], ["O", 0.1587, 0.8667, 0.727], ["O", 0.6211, 0.6228, 0.4574], ["Zr", 0.0715, 0.3277, 0.8937], ["Zr", 0.9906, 0.345, 0.6314], ["O", 0.1468, 0.6144, 0.44], ["O", 0.3772, 0.4227, 0.6758], ["Zr", 0.3999, 0.6279, 0.821], ["O", 0.0391, 0.5168, 0.8878], ["O", 0.4039, 0.987, 0.5896], ["O", 0.2441, 0.5512, 0.9509], ["Zr", 0.2631, 0.0053, 0.7085], ["O", 0.7666, 0.7878, 0.4888], ["La", 0.2448, 0.3348, 0.7351], ["Zr", 0.757, 0.3301, 0.8225], ["Zr", 0.7512, 0.9981, 0.7976], ["La", 0.5831, 0.912, 0.8977], ["O", 0.9269, 0.6875, 0.5579], ["O", 0.7398, 0.4946, 0.8564], ["O", 0.4532, 0.4935, 0.8636], ["O", 0.9204, 0.291, 0.8601], ["O", 0.9417, 0.6962, 0.8303], ["O", 0.6055, 0.4198, 0.6243], ["Zr", 0.2604, 0.1428, 0.5949], ["Zr", 0.2133, 0.0236, 0.8958], ["O", 0.9829, 0.2835, 0.9531], ["O", 0.5803, 0.6371, 0.7909], ["O", 0.1463, 0.5182, 0.5715], ["O", 0.1989, 0.8057, 0.5751], ["O", 0.5465, 0.2419, 0.9517], ["O", 0.5129, 0.7653, 0.9495], ["La", 0.6048, 0.5597, 0.9122], ["O", 0.9461, 0.3288, 0.5656], ["O", 0.6074, 0.2773, 0.7083], ["O", 0.4795, 0.0245, 0.4911], ["O", 0.5728, 0.6508, 0.689], ["O", 0.8237, 0.1721, 0.7873], ["O", 0.3965, 0.0361, 0.8756], ["O", 0.1202, 0.8339, 0.8921], ["O", 0.6288, 0.6129, 0.9926], ["La", 0.9508, 0.8071, 0.7315], ["O", 0.8205, 0.2652, 0.486], ["O", 0.1552, 0.1383, 0.7353], ["O", 0.2206, 0.2108, 0.8996], ["O", 0.3921, 0.1737, 0.6968], ["O", 0.3723, 0.7717, 0.7743], ["O", 0.8652, 0.3523, 0.6827], ["O", 0.6586, 0.7624, 0.593], ["La", 0.7795, 0.1482, 0.6839], ["O", 0.8754, 0.8682, 0.9849], ["Zr", 0.4479, 0.2239, 0.4862], ["Zr", 0.9027, 0.4958, 0.5448], ["La", 0.4042, 0.7788, 0.6134], ["O", 0.1143, 0.0736, 0.5669], ["O", 0.3577, 0.519, 0.7655], ["La", 0.2505, 0.5247, 0.5057], ["O", 0.028, 0.7905, 0.6493], ["O", 0.6052, 0.1415, 0.6253], ["O", 0.3494, 0.8814, 0.4449], ["O", 0.5665, 0.2507, 0.5384], ["O", 0.6573, 0.0328, 0.735], ["O", 0.0958, 0.4414, 0.681], ["O", 0.9279, 0.5184, 0.6135], ["La", 0.0481, 0.1569, 0.8017], ["Zr", 0.5152, 0.1583, 0.7545], ["O", 0.7535, 0.4434, 0.9582], ["Zr", 0.0755, 0.5313, 0.8181], ["Zr", 0.5562, 0.4271, 0.5614], ["O", 0.7912, 0.9467, 0.8601], ["O", 0.7966, 0.4802, 0.7745], ["O", 0.3788, 0.8477, 0.6806], ["O", 0.9069, 0.9778, 0.686]]}, "definitions": "The barrier for holes is the channel's valence edge less the insulator's, and that for electrons is the insulator's conduction edge less the channel's. By our own rule, the glass's valence edge passes over one filled level for every 20 anions, which in oxides usually puts it 0.2 to 0.7 eV under the highest, and with nitrogen can put it further. Its conduction edge passes over up to as many empty levels that are spread over fewer than ten atoms.", "run_times": ["r²SCAN and HSE06 on the channel's crystal in our DFT code (8 atoms): 26 s on 16 vCPUs (Intel Xeon).", "melt, quench and vibrations of the glass with PET-MAD, 6 runs (98 atoms): 708 to 824 s each on 4 vCPUs (Intel Xeon).", "r²SCAN relaxation of the glass in our DFT code, 6 runs (98 atoms): 171 to 575 s each on 16 vCPUs (AMD EPYC, Intel Xeon).", "levels of the glass in our DFT code, once with HSE06 and twice with dielectric-dependent PBE0, 6 runs (98 atoms): 228 to 655 s each on 16 vCPUs (AMD EPYC, Intel Xeon).", "melt and quench of the insulator on the channel with PET-MAD, 10 runs (216 atoms): 829 to 1,360 s each on 16 vCPUs (AMD EPYC, Intel Xeon).", "r²SCAN relaxation of the stack in our DFT code, 10 runs (216 atoms): 120 to 370 s each on 16 vCPUs (AMD EPYC, Intel Xeon)."]}